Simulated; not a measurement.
{"formula": "Ba2In2Bi2P", "space_group": "C2/m", "property": "plasma frequency and Fermi velocity", "method": {"name": "r²SCAN+rVV10", "program": "The DFT code and BoltzTraP2 26.3.1", "known_error": "In our tests on 28 metals, its plasma frequencies missed the measured ones by 13% in the median and were mostly too high, most of all in the magnets Fe and FeSn, at 1.7 and 2.6 times the measured."}, "notes": ["BoltzTraP2 interpolated the bands from 5538 irreducible k-points. The sums over the Fermi surface are at 300 K, without spin–orbit coupling. The plasma frequency is Drude's, unscreened. All electrons are taken to have one mean free path λ, which isn't calculated. Correlations that make electrons heavier are left out."], "values": {"plasma_frequency_eV": 4.52, "rms_fermi_velocity_1e5_m_per_s": 9.8, "resistivity_times_mean_free_path_1e-16_ohm_m2": 25.1, "lowest_plasma_frequency_eV": 1.06, "highest_plasma_frequency_eV": 5.68, "resistivity_times_mean_free_path_along_best_axis_1e-16_ohm_m2": 16.0, "resistivity_times_mean_free_path_along_worst_axis_1e-16_ohm_m2": 341}, "structure": {"cell": {"a": 13.07, "b": 4.347, "c": 8.596, "beta": 110.59}, "sites": [["Ba", "4i", 0.4966, 0, 0.7342], ["In", "4i", 0.2117, 0, 0.0999], ["Bi", "4i", 0.2108, 0, 0.6163], ["P", "2a", 0, 0, 0]], "relaxed_in": "r²SCAN+rVV10", "starting_structure": "a calculated one from the Alexandria database"}, "ground_state": {"method": "r²SCAN+rVV10", "program": "dft", "energy_above_hull_meV_per_atom": 65, "magnetic_order": "none"}, "notes_on_the_results": {"notes": ["The plasma frequency is 5.68 eV along c, 5.27 along b and 1.06 normal to the bc plane, with a root mean square of 4.52. On their own k-mesh, these sums have 0.27 states per eV and atom at the Fermi level.", "The resistivity times λ is 16.0 × 10⁻¹⁶ Ω m² along c, 18.4 along b and 341 normal to the bc plane, with a harmonic mean of 25.1."]}, "run_times": {"this_property": ["r²SCAN+rVV10 single point with band energies, 10 runs (7 atoms, 225 k-points): from 9 s (bands at 320 k-points) to 78 s (bands at 1,822 k-points) on 16 vCPUs, summing to 6.0 min.", "BoltzTraP2, band interpolation and Boltzmann transport, 4 runs (7 atoms, 3 bands): from 4 s (109 irreducible k-points) to 15 s (1,822 irreducible k-points) on 4 vCPUs (Intel Xeon), summing to 29 s.", "BoltzTraP2, band interpolation and Boltzmann transport (7 atoms, 3 bands, 5,538 irreducible k-points): 80 s on 32 vCPUs (AMD EPYC).", "Together these used 2.4 vCPU-hours."]}}